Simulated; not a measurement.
{"series": "Guests making the same hops into vacancies of amorphous Ru₅₀Zr₅₀, in which only the guest changes", "guest": "Si", "host": "amorphous Ru₅₀Zr₅₀", "what": "One Si atom on a site of Ru or Zr, hopping into a vacancy of that site's element beside it. A real glass needn't diffuse by vacancies, which can close up, above all when it's warm.", "method": "Plane-wave PAW DFT in our DFT code, in neutral cells at the host's own lattice, with a Gaussian smearing of 0.1 eV and no vibrational terms. r²SCAN relaxed the atoms to about 0.025 eV/Å, and ran climbing-image elastic bands to 0.06, at the one k-point (¼, ¼, ¼) and without the program's default test that a top has only one unstable direction. Its energies are single points with a search for lower electronic states, on a shifted 2×2×2 mesh, with a smooth cutoff centred on 510 eV, and are extrapolated to no smearing. PBEsol and RPBE have the same structures, scaled to the host's volume in that functional, with no relaxation or search of their own, so a very low barrier can come out negative. They start from r²SCAN's state, or for a foreign guest from V to Ni afresh, with a moment on it.", "search": "The learned potential PET-MAD-S 1.6 tried 24 random vacancies, each with up to three of its nearest like atoms. 14 stayed open at both ends of a hop with a barrier, and each took its easiest such hop. r²SCAN ran 12 of them for the host's own atom, and these are among those that it confirmed. So they aren't a fair sample of all its sites, and probably favour that atom over a guest. A guest starts from that atom's band. The potential also relaxed three bowed paths for it, and r²SCAN ran the lowest that went another way, if that was about as low. Other neighbours' hops, and the vacancy's way back round the guest, weren't tried.", "definitions": "The substitution energy is that of exchanging a host atom for the guest, with both elements as reservoirs. It and the binding count from any lower state to which the host relaxed once its atom was put back (host_settled_by_eV). A vacancy's formation energy is against its own element too. The binding is positive where the guest makes the vacancy cheaper to form. The barrier is the path's top over its start. The activation over the host's own atom is the guest's barrier, less that atom's on the same hop and less the binding. An element's reference is its crystal, relaxed in each functional: diamond-type Si; hexagonal close-packed Ru; hexagonal close-packed Zr. A rate is (kT/h) exp(−barrier/kT), with that prefactor assumed, for a guest that is already at the start. It ignores the hop back, and so is no rate of diffusion. Neighbours lie within 0.45 Å of the sum of the two covalent radii. Charges and volumes are Bader's, and are null where the program warned of unstable basins at or beside the guest, and for Be, whose charges proved erratic. Moments are Hirshfeld's, and in a host that is otherwise no magnet a small one on the cell alone may be an artefact. atoms_near lists those within 3.6 Å of the guest, by their x, y and z from it in Å. band is at the one k-point, and gives each image's distance of the guest from its start in Å, and its energy in eV. Of the other bands, an unfinished one was usually stopped as too high, so its top is no saddle, and one to no well ends under 0.05 eV below its top. band's_warnings are the program's own codes. estimated_change_at_a_relaxed_volume_eV comes from the pressures and the bulk modulus, and isn't included in any value.", "lab_check": "This missed its check. In 14 cases in glasses of metals alone, changes between guests in the main method's mean activation over the host's own atom were set against those in measured activation energies of diffusion (Hahn et al., 1987; Dörner and Mehrer, 1991; Sharma et al., 1994; Faupel et al., 2003). They were off by a mean of 0.28 eV, or 99% of their measured size, and 3 of the 6 over 0.3 eV had the right sign. No barrier, binding, substitution energy or vacancy's energy was checked by itself.", "known_errors": "Sites differ, and one guest's barriers in one host scatter by a median 60% of their mean. A missed path leaves a barrier too high. Twice as many bowed paths from another seed moved 48 barriers by a mean of 0.000 eV (0.0% of their mean size). Going from the one k-point to the mesh moved 1309 barriers of voids and vacancies by a mean of 0.05 eV (5% of their mean size), and a 3×3×3 mesh then moved 16 voids' barriers by a mean of 0.02 eV (1% of their mean size). VASP's r²SCAN, on the same structures, differed from 23 barriers by a mean of 0.005 eV (0.5% of their mean size). The test of a top's order left 13 voids' barriers unchanged, 12 of them in metallic glasses. Three more, in trial cells of nitrides, gave no comparison, as the repeat found a lower start. No larger cell was tried.", "the_host": {"cells": "3 periodic cells with no surface, chosen from four or five for a low energy and no strong Bragg peak, though so small a cell can be partly ordered or demixed. Learned potentials quenched them from the melt (NEP89, under 1 GPa, at about 7 and 30 K/ps; PET-MAD-S 1.6 at about 50 K/ps). The learned PET-MAD-S 1.6 annealed each briefly and kept whichever of 570 or more local disturbances, swaps of unlike atoms among them, lowered it, and r²SCAN relaxed it to about zero stress. Such a glass can still settle further, and a deposited film can be more porous, less pure or crystalline.", "atoms_in_a_cell": {"Ru": 50, "Zr": 50}, "in_r²SCAN_without_spin": {"density_g_cm3": 8.82, "one_cell's_rough_bulk_modulus_GPa": 170, "states_at_the_Fermi_level_per_eV_and_atom": 0.71}}, "over_the_hops": {"on_Ru_sites": {"substitution_energy_eV": {"count": 3, "mean": {"r²SCAN": -1.05, "PBEsol": -1.19}, "r²SCAN's_range": [-1.29, -0.87], "r²SCAN's_standard_error": 0.13, "methods'_agreement_beyond_0.05_eV": {"on_each_member's_sign": {"agree": 3, "disagree": 0}, "on_each_pair's_order": {"agree": 3, "disagree": 0}}}, "binding_to_the_vacancy_eV": {"count": 3, "mean": {"r²SCAN": -0.04, "PBEsol": -0.04, "RPBE": -0.01}, "r²SCAN's_range": [-0.18, 0.08], "r²SCAN's_standard_error": 0.08, "methods'_agreement_beyond_0.05_eV": {"on_each_member's_sign": {"agree": 1, "disagree": 0, "too_close_to_tell": 2}, "on_each_pair's_order": {"agree": 2, "disagree": 0, "too_close_to_tell": 1}}}, "barrier_eV": {"count": 3, "mean": {"r²SCAN": 1.49, "PBEsol": 1.42, "RPBE": 1.35}, "r²SCAN's_range": [0.64, 2.21], "r²SCAN's_standard_error": 0.46, "methods'_agreement_beyond_0.05_eV": {"on_each_member's_sign": {"agree": 3, "disagree": 0}, "on_each_pair's_order": {"agree": 3, "disagree": 0}}}, "activation_over_the_host's_own_atom_eV": {"count": 3, "mean": {"r²SCAN": 0.53, "PBEsol": 0.44, "RPBE": 0.41}, "r²SCAN's_range": [0.15, 0.77], "r²SCAN's_standard_error": 0.19, "methods'_agreement_beyond_0.05_eV": {"on_each_member's_sign": {"agree": 2, "disagree": 0, "too_close_to_tell": 1}, "on_each_pair's_order": {"agree": 3, "disagree": 0}}}}, "on_Zr_sites": {"substitution_energy_eV": {"count": 1, "mean": {"r²SCAN": 0.41, "PBEsol": 0.25, "RPBE": 0.43}, "methods'_agreement_beyond_0.05_eV": {"on_each_member's_sign": {"agree": 1, "disagree": 0}}}, "binding_to_the_vacancy_eV": {"count": 1, "mean": {"r²SCAN": -0.03, "PBEsol": 0.02, "RPBE": 0.01}, "methods'_agreement_beyond_0.05_eV": {"on_each_member's_sign": {"agree": 0, "disagree": 0, "too_close_to_tell": 1}}}, "barrier_eV": {"count": 1, "mean": {"r²SCAN": 0.23, "PBEsol": 0.2, "RPBE": 0.21}, "methods'_agreement_beyond_0.05_eV": {"on_each_member's_sign": {"agree": 1, "disagree": 0}}}, "activation_over_the_host's_own_atom_eV": {"count": 1, "mean": {"r²SCAN": -0.09, "PBEsol": -0.13, "RPBE": -0.13}, "methods'_agreement_beyond_0.05_eV": {"on_each_member's_sign": {"agree": 1, "disagree": 0}}}}}, "hops": [{"hop": 1, "cell": 1, "between_sites_of": "Ru", "barrier_eV": {"r²SCAN": 0.64, "PBEsol": 0.63, "RPBE": 0.59}, "end_over_start_eV": {"r²SCAN": 0.41, "PBEsol": 0.43, "RPBE": 0.39}, "substitution_energy_eV": {"r²SCAN": -1.29, "PBEsol": -1.4, "RPBE": -1.13}, "binding_to_the_vacancy_eV": {"r²SCAN": -0.04, "PBEsol": 0.04, "RPBE": 0.04}, "activation_over_the_host's_own_atom_eV": {"r²SCAN": 0.15, "PBEsol": 0.03, "RPBE": 0.05}, "barrier_of_the_host's_own_atom_eV": {"r²SCAN": 0.53, "PBEsol": 0.56, "RPBE": 0.5}, "vacancy's_formation_energy_with_no_guest_eV": {"r²SCAN": 1.42, "PBEsol": 1.46, "RPBE": 1.37}, "log10_of_the_hop's_rate_per_s": {"100 °C": {"r²SCAN": 4.3, "PBEsol": 4.4, "RPBE": 4.9, "spread": 0.6}, "400 °C": {"r²SCAN": 8.4, "PBEsol": 8.5, "RPBE": 8.7, "spread": 0.3}}, "in_r²SCAN": {"with_no_vacancy": {"distance_from_the_site_Å": 0.3, "neighbours": {"Ru": {"count": 4, "shortest_Å": 2.48, "mean_Å": 2.55}, "Zr": {"count": 6, "shortest_Å": 2.92, "mean_Å": 3.01}}, "charge_e": -0.44, "volume_Å³": 17.8, "moment_μB": 0.0}, "at_the_start": {"neighbours": {"Ru": {"count": 3, "shortest_Å": 2.46, "mean_Å": 2.52}, "Zr": {"count": 6, "shortest_Å": 2.83, "mean_Å": 2.97}}, "charge_e": -0.74, "volume_Å³": 20.3, "moment_μB": 0.0, "atoms_near": "Ru 1.70 -1.14 1.36; Ru -2.41 -0.68 -0.04; Ru -1.74 1.85 -0.60; Zr -0.91 -2.07 1.71; Zr 0.92 2.50 -0.98; Zr -1.15 -0.02 -2.71; Zr 1.33 1.63 2.09; Zr -0.50 -2.60 -1.34; Zr 2.54 -1.64 -1.18; Zr -2.35 0.65 2.35; Ru -0.08 -0.24 3.53"}, "at_the_top": {"neighbours": {"Ru": {"count": 1, "shortest_Å": 2.41, "mean_Å": 2.41}, "Zr": {"count": 4, "shortest_Å": 2.68, "mean_Å": 2.78}}, "charge_e": -1.11, "volume_Å³": 23.8, "moment_μB": 0.0, "atoms_near": "Ru 0.36 -1.44 1.90; Zr 1.30 -2.21 -0.78; Zr -0.85 2.54 -0.42; Zr 0.26 0.18 -2.83; Zr -0.33 1.34 2.54; Zr -2.70 -0.21 -1.94; Zr 2.62 0.25 2.07; Zr 3.13 0.41 -1.32; Ru 1.37 2.70 -1.64; Zr -1.88 -2.80 -0.79"}, "moving_most_across_the_top": "the guest", "at_the_end": {"neighbours": {"Ru": {"count": 3, "shortest_Å": 2.49, "mean_Å": 2.61}, "Zr": {"count": 6, "shortest_Å": 2.73, "mean_Å": 2.85}}, "charge_e": -1.0, "volume_Å³": 21.3, "moment_μB": 0.0}, "jump_Å": 3.0, "neighbours_left_behind": 6, "other_atoms_that_moved_over_1_Å": [], "band": [[0.0, 0.0], [0.1, 0.02], [0.2, 0.06], [0.7, 0.38], [1.3, 0.73], [1.6], [2.2, 0.64], [2.6, 0.5], [2.8, 0.52], [3.0, 0.48]], "moved_with_spin": false, "rise_in_the_cell's_pressure_from_start_to_top_GPa": -0.02, "estimated_change_at_a_relaxed_volume_eV": {"barrier": 0.0}}}, {"hop": 2, "cell": 1, "between_sites_of": "Ru", "barrier_eV": {"r²SCAN": 1.61, "PBEsol": 1.54, "RPBE": 1.45}, "end_over_start_eV": {"r²SCAN": 0.83, "PBEsol": 0.76, "RPBE": 0.73}, "substitution_energy_eV": {"r²SCAN": -1.0, "PBEsol": -1.15, "RPBE": -0.92}, "binding_to_the_vacancy_eV": {"r²SCAN": -0.18, "PBEsol": -0.19, "RPBE": -0.17}, "activation_over_the_host's_own_atom_eV": {"r²SCAN": 0.77, "PBEsol": 0.71, "RPBE": 0.67}, "barrier_of_the_host's_own_atom_eV": {"r²SCAN": 1.02, "PBEsol": 1.01}, "vacancy's_formation_energy_with_no_guest_eV": {"r²SCAN": 0.53, "PBEsol": 0.53, "RPBE": 0.5}, "log10_of_the_hop's_rate_per_s": {"100 °C": {"r²SCAN": -8.9, "PBEsol": -7.8, "RPBE": -6.7, "spread": 2.2}, "400 °C": {"r²SCAN": 1.1, "PBEsol": 1.7, "RPBE": 2.3, "spread": 1.2}}, "in_r²SCAN": {"with_no_vacancy": {"distance_from_the_site_Å": 0.3, "neighbours": {"Ru": {"count": 3, "shortest_Å": 2.47, "mean_Å": 2.56}, "Zr": {"count": 7, "shortest_Å": 2.69, "mean_Å": 2.86}}, "charge_e": -0.9, "volume_Å³": 18.4, "moment_μB": 0.0}, "at_the_start": {"neighbours": {"Ru": {"count": 2, "shortest_Å": 2.62, "mean_Å": 2.65}, "Zr": {"count": 7, "shortest_Å": 2.73, "mean_Å": 2.84}}, "charge_e": -1.39, "volume_Å³": 23.1, "moment_μB": 0.0, "atoms_near": "Ru 2.04 -1.60 -0.39; Ru 0.55 1.91 1.79; Zr 2.03 1.79 -0.31; Zr -0.64 -2.64 0.53; Zr -1.58 0.08 2.30; Zr 1.80 -0.82 2.04; Zr 1.07 -0.73 -2.58; Zr -2.56 -0.56 -1.33; Zr -1.61 2.45 -0.30"}, "at_the_top": {"neighbours": {"Zr": {"count": 7, "shortest_Å": 2.66, "mean_Å": 2.89}}, "charge_e": -1.58, "volume_Å³": 26.2, "moment_μB": 0.0, "atoms_near": "Zr -2.35 -1.16 -0.41; Zr 1.73 -1.43 -1.48; Zr 2.30 1.06 0.92; Zr -1.23 2.21 0.93; Zr 0.12 -2.82 1.23; Zr -0.88 0.67 -2.90; Zr -0.91 -0.23 3.16; Ru -2.97 1.35 -0.99"}, "moving_most_across_the_top": "the guest", "at_the_end": {"neighbours": {"Ru": {"count": 1, "shortest_Å": 2.67, "mean_Å": 2.67}, "Zr": {"count": 7, "shortest_Å": 2.66, "mean_Å": 2.82}}, "charge_e": -1.5, "volume_Å³": 24.0, "moment_μB": 0.0}, "jump_Å": 2.51, "neighbours_left_behind": 5, "other_atoms_that_moved_over_1_Å": [], "band": [[0.0, 0.0], [0.1, 0.23], [0.6, 1.04], [1.3, 1.47], [1.9, 1.29], [2.3, 0.92], [2.5, 0.8]], "moved_with_spin": false, "rise_in_the_cell's_pressure_from_start_to_top_GPa": 0.17, "estimated_change_at_a_relaxed_volume_eV": {"barrier": 0.0}}}, {"hop": 3, "cell": 2, "between_sites_of": "Zr", "barrier_eV": {"r²SCAN": 0.23, "PBEsol": 0.2, "RPBE": 0.21}, "end_over_start_eV": {"r²SCAN": -0.38, "PBEsol": -0.32, "RPBE": -0.33}, "substitution_energy_eV": {"r²SCAN": 0.41, "PBEsol": 0.25, "RPBE": 0.43}, "binding_to_the_vacancy_eV": {"r²SCAN": -0.03, "PBEsol": 0.02, "RPBE": 0.01}, "activation_over_the_host's_own_atom_eV": {"r²SCAN": -0.09, "PBEsol": -0.13, "RPBE": -0.13}, "barrier_of_the_host's_own_atom_eV": {"r²SCAN": 0.35, "PBEsol": 0.32, "RPBE": 0.33}, "vacancy's_formation_energy_with_no_guest_eV": {"r²SCAN": 3.12, "PBEsol": 3.28, "RPBE": 2.94}, "log10_of_the_hop's_rate_per_s": {"100 °C": {"r²SCAN": 9.8, "PBEsol": 10.1, "RPBE": 10.1, "spread": 0.3}, "400 °C": {"r²SCAN": 11.4, "PBEsol": 11.6, "RPBE": 11.6, "spread": 0.2}}, "in_r²SCAN": {"with_no_vacancy": {"distance_from_the_site_Å": 0.5, "neighbours": {"Ru": {"count": 6, "shortest_Å": 2.44, "mean_Å": 2.61}, "Zr": {"count": 5, "shortest_Å": 2.87, "mean_Å": 3.0}}, "charge_e": -0.03, "volume_Å³": 14.5, "moment_μB": 0.0}, "at_the_start": {"neighbours": {"Ru": {"count": 6, "shortest_Å": 2.43, "mean_Å": 2.62}, "Zr": {"count": 4, "shortest_Å": 2.92, "mean_Å": 3.05}}, "charge_e": 0.05, "volume_Å³": 15.4, "moment_μB": 0.0, "atoms_near": "Ru 0.27 -1.95 -1.42; Ru -2.45 -0.59 -0.17; Ru -1.59 1.97 0.44; Ru 2.60 0.74 0.04; Ru 1.34 0.71 -2.24; Ru 1.61 -0.27 2.24; Zr 0.49 2.15 1.92; Zr 0.29 2.77 -1.24; Zr -1.89 0.78 -2.30; Zr 2.10 -2.23 0.66; Ru -0.05 -2.41 2.46"}, "at_the_top": {"neighbours": {"Ru": {"count": 5, "shortest_Å": 2.43, "mean_Å": 2.53}, "Zr": {"count": 2, "shortest_Å": 2.87, "mean_Å": 3.04}}, "charge_e": 0.23, "volume_Å³": 15.2, "moment_μB": 0.0, "atoms_near": "Ru 0.46 -1.65 -1.72; Ru -2.29 -0.36 -0.73; Ru -1.29 2.16 -0.14; Ru 2.01 0.06 1.63; Ru 0.31 -2.09 1.63; Zr 0.79 2.42 1.32; Ru 3.01 0.90 -0.59; Zr 2.52 -1.99 0.07; Zr -1.54 0.97 -2.85; Zr -1.48 -3.07 -0.24; Ru 1.75 1.03 -2.79; Ru 0.16 0.06 3.53"}, "moving_most_across_the_top": "the guest", "at_the_end": {"neighbours": {"Ru": {"count": 6, "shortest_Å": 2.4, "mean_Å": 2.55}, "Zr": {"count": 3, "shortest_Å": 2.93, "mean_Å": 3.09}}, "charge_e": 0.2, "volume_Å³": 14.6, "moment_μB": 0.0}, "jump_Å": 2.97, "neighbours_left_behind": 9, "other_atoms_that_moved_over_1_Å": [], "band": [[0.0, 0.0], [0.7, 0.13], [1.2, 0.1], [2.0, 0.07], [2.4, -0.01], [3.0, -0.26], [3.0, -0.35]], "moved_with_spin": false, "rise_in_the_cell's_pressure_from_start_to_top_GPa": 0.11, "estimated_change_at_a_relaxed_volume_eV": {"barrier": 0.01}}}, {"hop": 4, "cell": 3, "between_sites_of": "Ru", "barrier_eV": {"r²SCAN": 2.21, "PBEsol": 2.11, "RPBE": 2.0}, "end_over_start_eV": {"r²SCAN": 0.87, "PBEsol": 0.88, "RPBE": 0.76}, "substitution_energy_eV": {"r²SCAN": -0.87, "PBEsol": -1.02, "RPBE": -0.79}, "binding_to_the_vacancy_eV": {"r²SCAN": 0.08, "PBEsol": 0.03, "RPBE": 0.09}, "activation_over_the_host's_own_atom_eV": {"r²SCAN": 0.67, "PBEsol": 0.59, "RPBE": 0.53}, "barrier_of_the_host's_own_atom_eV": {"r²SCAN": 1.46, "PBEsol": 1.49, "RPBE": 1.38}, "vacancy's_formation_energy_with_no_guest_eV": {"PBEsol": 0.85, "RPBE": 0.92}, "log10_of_the_hop's_rate_per_s": {"100 °C": {"r²SCAN": -17.0, "PBEsol": -15.6, "RPBE": -14.1, "spread": 2.9}, "400 °C": {"r²SCAN": -3.4, "PBEsol": -2.7, "RPBE": -1.8, "spread": 1.6}}, "in_r²SCAN": {"with_no_vacancy": {"distance_from_the_site_Å": 0.2, "neighbours": {"Ru": {"count": 3, "shortest_Å": 2.59, "mean_Å": 2.63}, "Zr": {"count": 8, "shortest_Å": 2.74, "mean_Å": 2.92}}, "charge_e": -1.1, "volume_Å³": 19.6, "moment_μB": 0.0}, "at_the_start": {"neighbours": {"Ru": {"count": 2, "shortest_Å": 2.51, "mean_Å": 2.52}, "Zr": {"count": 7, "shortest_Å": 2.72, "mean_Å": 2.84}}, "charge_e": -1.49, "volume_Å³": 21.9, "moment_μB": 0.0, "atoms_near": "Ru -2.01 1.48 0.25; Ru 0.53 2.42 0.47; Zr -2.23 -1.22 0.97; Zr 2.25 0.62 1.49; Zr 0.90 -2.20 1.55; Zr -1.82 -0.15 -2.20; Zr 2.29 -0.75 -1.54; Zr 0.62 1.91 -2.07; Zr -0.55 0.50 2.88; Zr -0.38 -2.91 -1.54"}, "at_the_top": {"neighbours": {"Zr": {"count": 6, "shortest_Å": 2.62, "mean_Å": 2.8}}, "charge_e": -1.61, "volume_Å³": 26.4, "moment_μB": 0.0, "atoms_near": "Zr -1.05 -2.39 0.09; Zr 0.22 2.62 -0.39; Zr -2.56 0.68 -0.45; Zr 2.68 -0.23 -0.09; Zr 1.32 1.20 2.40; Zr -1.00 -0.98 -2.84; Ru 1.21 0.49 -3.16; Zr -2.39 -0.38 2.48"}, "moving_most_across_the_top": "the guest", "at_the_end": {"neighbours": {"Ru": {"count": 1, "shortest_Å": 2.4, "mean_Å": 2.4}, "Zr": {"count": 7, "shortest_Å": 2.71, "mean_Å": 2.83}}, "charge_e": -1.55, "volume_Å³": 24.3, "moment_μB": 0.0}, "jump_Å": 3.19, "neighbours_left_behind": 6, "other_atoms_that_moved_over_1_Å": [], "band": [[0.0, 0.0], [0.1, 0.1], [0.1, 0.24], [0.2, 0.55], [1.1, 1.48], [1.8, 2.07], [2.6, 1.59], [3.0, 1.16], [3.1, 0.98], [3.2, 0.86], [3.2, 0.84]], "moved_with_spin": false, "rise_in_the_cell's_pressure_from_start_to_top_GPa": 0.3, "estimated_change_at_a_relaxed_volume_eV": {"barrier": 0.02}}}], "run_times": ["r²SCAN relaxations and elastic bands in our DFT code, for a hop into a vacancy, 5 runs (99 atoms): 34 to 54 s each on one H100.", "searches for lower electronic states, and single points in r²SCAN, PBEsol and RPBE, in our DFT code, 6 runs (99 to 100 atoms): 42 to 120 s each on one H200.", "a search for paths on the learned potential PET-MAD-S 1.6, 4 runs (99 atoms): 428 to 648 s each on 4 vCPUs (AMD EPYC).", "searches for lower electronic states, and single points in r²SCAN, PBEsol and RPBE, in our DFT code, 9 runs (99 to 100 atoms): 42 to 152 s each on one H100.", "r²SCAN relaxations in our DFT code, of a guest on the host's site, 4 runs (100 atoms): 212 to 779 s each on 8 vCPUs (AMD EPYC, Intel Xeon).", "r²SCAN relaxations and elastic bands in our DFT code, for a hop into a vacancy, 3 runs (99 atoms): 30 to 33 s each on one H200.", "r²SCAN relaxation of an element's crystal in our DFT code, 3 runs (2 atoms): 6 to 12 s each on 8 vCPUs (AMD EPYC).", "PBEsol relaxation of an element's crystal in our DFT code, 3 runs (2 atoms): 5 to 9 s each on 8 vCPUs (AMD EPYC).", "RPBE relaxation of an element's crystal in our DFT code, 3 runs (2 atoms): 6 to 9 s each on 8 vCPUs (AMD EPYC)."]}